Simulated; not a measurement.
{"formula": "NiTeSe2", "space_group": "P1", "property": "altermagnetism and spin splitting", "method": {"name": "r²SCAN", "program": "our DFT code", "known_error": "Its classing of a given order agreed with a second analysis for all 137 antiferromagnets in our tests, so it is as sure as the calculated order and structure."}, "notes": ["The values leave out spin–orbit coupling.", "The remaining notes are on the crystal's structure and ground state.", "Without a U, r²SCAN can turn an insulating sulfide or selenide with moments into a metal, as r²SCAN did GaV₄S₈ in our tests, though most such metals had no gap in HSE06 either."], "caution": "The crystal's structure or ground state is in some doubt; see the notes after the results.", "values": {"is_altermagnet": false, "largest_spin_moment_within_a_sphere_μB": 0.71}, "structure": {"cell": {"a": 5.173, "b": 6.144, "c": 6.471, "alpha": 61.76, "beta": 86.61, "gamma": 87.8}, "sites": [["Ni", "1a", 0, 0, 0], ["Ni", "1a", 0.4857, 0.6568, 0.6842], ["Te", "1a", 0.7047, 0.0398, 0.6705], ["Te", "1a", 0.7864, 0.3745, 0.0126], ["Se", "1a", 0.1784, 0.638, 0.9865], ["Se", "1a", 0.3029, 0.9666, 0.2964], ["Se", "1a", 0.3008, 0.286, 0.6898], ["Se", "1a", 0.6722, 0.736, 0.2884]], "relaxed_in": "r²SCAN", "starting_structure": "a calculated one from the Alexandria database"}, "ground_state": {"method": "r²SCAN", "program": "our DFT code", "energy_above_hull_meV_per_atom": 101, "magnetic_order": "antiferromagnetic"}, "repeats": [{"of": "an analysis of altermagnetism", "report": ["VASP calculated it again in r²SCAN, from its magnetic order and with no atom moved. The largest moment in an atom's sphere is 0.73 μB, where it was 0.71.", "Spin symmetry: it isn't an altermagnet, since a translation takes one spin's atoms to the other's, which makes the two spins' bands the same at every k-point. None of the orders that the ground state searched is one.", "VASP made no search of its own for magnetic orders."], "run_times": {"this_calculation": ["VASP, r²SCAN single point (16 atoms, 18 k-points, spin-polarised, light settings): 11 min on 4 vCPUs (AMD EPYC).", "VASP, r²SCAN single point (16 atoms, 144 k-points, spin-polarised): 61 min on 16 vCPUs (AMD EPYC).", "Together these used 17 vCPU-hours."]}}], "notes_on_the_results": {"notes": ["In the calculated order, spins are opposed in all of the Ni2–Ni2 pairs at 5.17 Å and in none at 6.14 Å. An element's sites are numbered as they come in the structure. The real crystal's pattern can be another.", "It isn't an altermagnet, since a translation takes one spin's atoms to the other's, which makes the two spins' bands the same at every k-point. None of the orders that were searched is one.", "The remaining notes are on the crystal's structure and ground state.", "Only some starts reach its moments, and DFT often gives such a metal moments that the real one lacks, so this one's may not be real."]}}